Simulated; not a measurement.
{"formula": "SrMgIr", "space_group": "Pnma", "property": "electric field gradients and quadrupole couplings", "method": {"name": "r²SCAN", "program": "dft", "known_error": "These runs use's own PAW data, which differ from the ground state's."}, "notes": ["The gradients are for atoms at rest. Vzz is the tensor's principal value of largest size. A coupling is the size of eQVzz/h, for the isotope's tabulated quadrupole moment Q (Stone, IAEA, INDC(NDS)-0833, 2021).", "Spin–orbit coupling is left out, which can move the gradients at and beside Ir. In our tests it moved some heavy elements' by next to nothing, and Bi's in Bi₂Se₃ by over half."], "caution": "Some of these results are doubtful; see the notes after them.", "structure": {"cell": {"a": 7.481, "b": 4.321, "c": 8.486}, "sites": [["Sr", "4c", 0.0258, 0.25, 0.1751], ["Mg", "4c", 0.1355, 0.25, 0.559], ["Ir", "4c", 0.2794, 0.25, 0.8761]], "relaxed_in": "r²SCAN", "starting_structure": "a calculated one from the Alexandria database"}, "values": {"sites": {"Sr": {"Vzz_1e21_V_per_m2": 2.33, "asymmetry": 0.08, "isotope": "87Sr", "quadrupole_coupling_size_MHz": 17.2, "highest_NQR_line_MHz": 2.86}, "Mg": {"Vzz_1e21_V_per_m2": -0.28, "asymmetry": 0.77, "isotope": "25Mg", "quadrupole_coupling_size_MHz": 1.35, "highest_NQR_line_MHz": 0.372}, "Ir": {"Vzz_1e21_V_per_m2": -11.4, "asymmetry": 0.12, "Vzz_axis": "towards a neighbouring Mg", "isotope": "191Ir", "quadrupole_coupling_size_MHz": 225, "highest_NQR_line_MHz": 113}}}, "ground_state": {"method": "r²SCAN", "program": "dft", "energy_above_hull_meV_per_atom": 77, "magnetic_order": "none"}, "notes_on_the_results": {"notes": ["Among the atoms of Ir, Vzz lies along 2 different directions.", "By Löwdin's projections in the DFT code, Ir's d orbitals hold 8.60 electrons, and dxy + dx²−y² − (dxz + dyz)/2 − dz² is +0.01, with z along the axis of Vzz. These counts move charge from anions to cations, so they compare only between sites with like neighbours, and to about 0.03 electron. A positive imbalance makes Vzz more positive, but uneven p orbitals, which aren't counted, often outweigh it.", "The gradient at Ir is less sure than the known error says.", "At Sr and Mg, a coarser mesh of k-points may change the gradient by up to a quarter, or by 0.04 × 10²¹ V/m² where it is small."]}, "run_times": {"this_property": ["r²SCAN single point with electric field gradients (12 atoms, 720 k-points): 3.7 min on 4 vCPUs (Intel Xeon).", "r²SCAN single point with electric field gradients on a coarser k-mesh as a check (12 atoms, 320 k-points): 26 s on 4 vCPUs (Intel Xeon).", "r²SCAN single point (12 atoms, 320 k-points): 8 s on 16 vCPUs (AMD EPYC).", "Together these used 19 vCPU-minutes."]}}